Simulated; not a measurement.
{"formula": "Sc6RuGe2", "space_group": "P-62m", "property": "Mössbauer parameters", "of": {"nucleus": "99Ru"}, "method": {"name": "r²SCAN", "program": "dft", "known_error": "In our tests its isomer shifts missed 11 measured ones by 0.06 mm/s on average, of a range of 1.9."}, "notes": ["The parameters are for atoms at rest. Velocities are for the γ ray of 89.4 keV. The coupling is eQVzz, for the excited level's tabulated quadrupole moment Q of +231 mb (Stone, IAEA, INDC(NDS)-0833, 2021).", "The hyperfine field rests on the calculated magnetic order, leaves out its orbital and dipolar parts, which can be as large, and isn't given as a value. In our tests on two oxides, with parallel spins, it was 0.9 and 2.9 times the measured one.", "The isomer shift is against Ru metal, from the density at the nucleus by a straight line that is fitted to the measured shifts of 11 sites. Four of those are complex ions, which we calculated in salts of our own choice. We haven't compared this nucleus's calculated couplings with measured ones.", "The gradients are those of the magnetic state, whose order, uneven filling of the orbitals or slight distortion can give a site a gradient or an asymmetry that the structure's symmetry forbids."], "caution": "The crystal's structure or ground state is in some doubt; see the notes after the results.", "values": {"sites": {"Ru": {"isomer_shift_mm_per_s": 0.3, "quadrupole_coupling_mm_per_s": 0.52, "Vzz_1e21_V_per_m2": 6.73, "asymmetry": 0, "Vzz_axis": "along c", "contact_hyperfine_field_T": null}}}, "structure": {"cell": {"a": 7.274, "c": 4.014}, "sites": [["Sc", "3f", 0.4108, 0, 0], ["Sc", "3g", 0.753, 0, 0.5], ["Ru", "1a", 0, 0, 0], ["Ge", "2d", "1/3", "2/3", 0.5]], "relaxed_in": "r²SCAN", "starting_structure": "a calculated one from the Alexandria database"}, "ground_state": {"method": "r²SCAN", "program": "dft", "energy_above_hull_meV_per_atom": 38, "magnetic_order": "ferromagnetic", "kind_of_order_is_decided_in_this_method": false}, "notes_on_the_results": {"notes": ["At Ru the calculation gives a contact hyperfine field of −1.1 T, counted as positive along the crystal's net spin moment.", "By Löwdin's projections, Ru's d orbitals hold 7.57 electrons, and dxy + dx²−y² − (dxz + dyz)/2 − dz² is −0.06, with z along the axis of Vzz. These counts move charge from anions to cations, so they compare only between sites with like neighbours, and to about 0.03 electron. A positive imbalance makes Vzz more positive, but uneven p orbitals, which aren't counted, often outweigh it.", "The remaining notes are on the crystal's structure and ground state.", "The magnetic order is undecided, since the lowest states are too close to rank with confidence. DFT often gives a metal weak moments that the real one lacks, so this one's may not be real."]}, "run_times": {"this_property": ["r²SCAN single point with electric field gradients, 2 runs (9 atoms, spin-polarised): 47 s (1,296 k-points) and 55 s (2,420 k-points) on 16 vCPUs (AMD EPYC).", "r²SCAN single point (9 atoms, 588 k-points, spin-polarised): 99 s on 4 vCPUs (AMD EPYC).", "Together these used 34 vCPU-minutes."]}}